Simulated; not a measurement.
{"formula": "Na2Si2O5", "space_group": "Pbcn", "property": "lattice thermal conductivity", "of": {"temperature_K": 600}, "method": {"name": "the phonons' Boltzmann equation with three-phonon, four-phonon and isotope scattering, and wave-like tunnelling between branches, on forces from r²SCAN", "program": "The DFT code, phono3py 4.13 and FourPhonon 1.3, with our own scripts for the force constants", "known_error": "In our tests near 300 K, some in PBEsol, crystals that were too anharmonic for this method or had imaginary modes came out at 0.3 to 4 times the measured value."}, "notes": ["The crystal is taken as perfectly ordered, and any mixing of its elements on one kind of site, as in a solid solution, would usually lower the conductivity, and greatly if their masses differ widely.", "An element's sites are numbered in the order in which the structure lists them.", "Wavevectors q are in the reciprocal axes of the conventional cell.", "The remaining notes are on the crystal's structure and ground state.", "The gap in r²SCAN is typically 20 to 30% too narrow, by our tests."], "caution": "Some of these results are doubtful; see the notes after them.", "structure": {"cell": {"a": 6.4, "b": 4.878, "c": 15.451}, "sites": [["Na", "8d", 0.0984, 0.2371, 0.0595], ["Si", "8d", 0.1045, 0.2986, 0.8434], ["O", "4c", 0, 0.7608, 0.25], ["O", "8d", 0.0479, 0.2395, 0.5778], ["O", "8d", 0.1767, 0.3774, 0.3481]], "relaxed_in": "r²SCAN", "starting_structure": "a calculated one from the Materials Project"}, "values": {"conductivity_W_per_m_K": null}, "ground_state": {"method": "r²SCAN", "program": "dft", "energy_above_hull_meV_per_atom": 0, "magnetic_order": "none"}, "notes_on_the_results": {"notes": ["The conductivity isn't settled, since at 600 K the calculated widths of its phonons are on average 9.4% of their frequencies, and we trust this perturbation theory only up to 8%. Without four-phonon scattering, whose calculated rates are unsure once they are so high, the mean width would be 5.0%. The fitted force constants give no imaginary phonon.", "The solution itself came to 1.71 W/(m K), as a mean over directions. That and the figures below may be far off, and count as no values. In our tests, crystals that were too anharmonic mostly came out at 0.4 to 0.9 times their measured conductivities, but CuI at 4 times. The force constants were fitted to the forces in 40 randomly displaced supercells, with Born charges found by perturbation theory with r²SCAN.", "By direction, the solution came to 1.72 W/(m K) along a, 1.94 along b and 1.49 along c.", "The heat capacity is 2.71 MJ/(m³ K). In displacements as large as classical thermal motion's, the cubic forces are 20% of the harmonic ones. The strongest bonds set that figure, which says little of a loosely held atom. Over all the modes, most of which carry little heat, the phonons' widths are on average 9.4% of their frequencies, and would be 5.0% without four-phonon scattering. Four-phonon collisions make 40% of the scattering of those that carry the heat.", "Half of the heat is carried by phonons below 113 cm⁻¹, and nine tenths below 686, in a spectrum that reaches 1243 and whose widest gap runs from 786 to 966. Half is carried by free paths of over 1.1 nm, in modes that hold 4.6% of the heat capacity. Half is carried by phonons that are faster than 2.7 km/s, and half by those that live longer than 0.42 ps. These medians follow whichever modes still carry the heat, so more scattering can raise them.", "By frequency, in steps of 100 cm⁻¹ from zero, the shares of the heat are 45, 17, 6, 3, 10, 5, 5, 3, 0 and 1%, with 4% above 1000. By branch, counted from the lowest at each wavevector, the first 6 carry 12, 8, 5, 5, 5 and 2%, and the other 102 together 64%.", "These are the 8 modes with the largest shares of the heat on this mesh of 147 wavevectors, each with its number of equivalent wavevectors, its frequency, speed and lifetime, and their joint share: branch 2 at q = (0, 0, 1/3), ×2, 25 cm⁻¹, 3.5 km/s, 18 ps, 5.2%; branch 1 at q = (0, 1/7, 0), ×2, 34 cm⁻¹, 3.4 km/s, 11 ps, 4.3%; branch 7 at q = (1/7, 1/7, 0), ×4, 86 cm⁻¹, 6.3 km/s, 1.4 ps, 2.9%; branch 4 at q = (0, 1/7, 0), ×2, 62 cm⁻¹, 5.8 km/s, 2.4 ps, 2.8%; branch 7 at q = (0, 1/7, 1/3), ×4, 76 cm⁻¹, 5.6 km/s, 0.98 ps, 1.6%; branch 3 at q = (1/7, 1/7, 1/3), ×8, 57 cm⁻¹, 3.2 km/s, 1.7 ps, 1.5%; branch 1 at q = (1/7, 0, 1/3), ×4, 36 cm⁻¹, 3.0 km/s, 3.9 ps, 1.5%; branch 1 at q = (1/7, 1/7, 1/3), ×8, 50 cm⁻¹, 3.3 km/s, 1.4 ps, 1.3%. The modes nearest Γ also stand for the longer waves that the mesh misses, so their shares, and those of the lowest frequencies, depend on the mesh. The four-phonon rates are sampled at random, so the lifetime and share of a mode that is scattered mostly that way can be far off.", "It would be 61% higher without four-phonon scattering, the same with one isotope of each element, and the same by relaxation times, which treat every collision as resisting the flow. Tunnelling between modes gives 53% of it, or 0.91 W/(m K), which is left out of the shares of the heat above. Our own correction for the longest sound waves, which phono3py's mesh samples poorly, gives 5% of the conductivity. In grains of 100 nm, whose walls scatter every phonon, it is 1.66 W/(m K), or 97% as much. That includes 0.91 W/(m K) of tunnelling, which was calculated again with the walls' scattering added to the modes' widths. Of the heat in those grains, tunnelling aside, half is carried below 135 cm⁻¹ and nine tenths below 690, and the lowest three branches carry 21%. With tunnelling, the conductivity within such a grain is 1.70 W/(m K) along a, 1.87 along b and 1.42 along c. Tunnelling isn't calculated again for the mean values without four-phonon scattering and with one isotope of each element, but is held at 0.91 W/(m K).", "By the fitted force constants, the lowest optical mode at Γ is 30 cm⁻¹, with 58% of its kinetic energy on O (28% on O2 and 27% on O1), 30% on Na and 12% on Si; and the lowest mode of the waves that double the cell, at q = (0, 0, 1/2), is 30 cm⁻¹, moving the atoms mostly along a, with 46% of its kinetic energy on O (18% on O3 and 15% on O2), 32% on Si and 22% on Na. Under 40 cm⁻¹ the fit can be off by tens of cm⁻¹, and can hide a weak instability. A mode can be low because its atoms are heavy, so these shares needn't show which atom is held most loosely.", "At 600 K its phonons are strongly damped. Heat then also shifts their frequencies, which is left out, and can change the value by a third or more.", "A separate calculation of its harmonic spectrum, by frozen waves, found no imaginary mode at its own wavevectors."]}, "run_times": {"this_property": ["Drawing of randomly displaced supercells: 2 s on 4 vCPUs (AMD EPYC).", "r²SCAN single point, 44 runs: from 6 s (108 atoms, 2 k-points) to 61 s (180 atoms, 4 k-points) on 16 vCPUs, summing to 14 min.", "r²SCAN DFPT permittivity and Born charges with their ground state (36 atoms, 24 k-points, further k-points of its own for the field's response): 22 s on 16 vCPUs (Intel Xeon).", "phono3py and FourPhonon, phonon Boltzmann transport with three-phonon scattering and randomly sampled four-phonon processes, after a fit of force constants to given forces (36 atoms, 147 three-phonon q-points): 12 min on 16 vCPUs (Intel Xeon).", "Together these used 7.0 vCPU-hours."]}}